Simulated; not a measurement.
{"material": "amorphous Zr₆₅Hf₂₂Al₁₃ oxide", "family": "optical oxide films and glasses", "design": {"base": "Zr", "second": "Hf", "second_percent": 22, "third": "Al", "third_percent": 13, "fourth": null, "fourth_percent": 0}, "nominal_atomic_percent": {"Al": 4.43, "Hf": 7.5, "O": 65.93, "Zr": 22.15}, "method": "One cell of this glass, which learned potentials quenched from the melt and DFT then relaxed. One cell's values scatter about the glass's. Springs kept the hot anions from pairing. So fast a quench leaves more disorder than a real glass has, and the composition may really crystallise or unmix. VASP then calculated the cells in r²SCAN+rVV10 at one k-point, without spin. A cell counts as relaxed if no force is over 0.15 eV/Å. A learned potential proposes how the ions follow a strain or a field, and directions in which it slides are pinned. That can leave one cell's modulus a fifth too high. The moduli are Voigt's averages, an upper bound. Neighbours are counted within 1.32 times the cation's usual distance to its three nearest anions, and their means are over the cations. The mean bond length averages each kind of bond's median. The formation energy is from the elements' crystals and molecules, whose runs had their own cutoff and k-meshes, with no correction. The electrons' responses are plain r²SCAN's. The spectrum is of independent electrons on a finer mesh, with the empty bands raised by HSE06's shift. Tauc's line is fitted where α is 30,000 to 200,000 per cm, and no gap is given where it ends well below the cells' lowest transitions. The index is at 633 nm, from ε∞ in a finite field, with that spectrum's dispersion.", "check_against_measurements": {"summary": "Against measurements on dense films and bulk glasses of oxides and oxynitrides, this method's mean error, and its root-mean-square error in a change, were: density 1% low and 5% (45 cases); Young's modulus 18% low and 21% (29 cases); index 1% high and 3% (34 cases); dielectric constant κ 3% low and 37% (76 cases); Tauc gap 13% low and 23% (31 cases, and 1 with no value). Over amorphous materials of all sorts, they were 1% high and 2% for 50 bond lengths, and 1% high and 13% for 53 coordination numbers. No formation energy or thermal conductivity was compared.", "properties": {"density": {"bar": "met", "least_change_taken_as_resolved": "12%"}, "Young's modulus": {"bar": "missed, with an error in a change of 21% (23% among films), against a bar of 11% and 64% for predicting no change", "least_change_taken_as_resolved": "26%"}, "refractive index": {"bar": "missed, with an error in a change of 4.1% among films, against a bar of 3.5% and 19% for predicting no change", "least_change_taken_as_resolved": "7%"}, "dielectric constant κ": {"bar": "missed, with an error in a change of 37% (45% among films), against a bar of 15% and 90% for predicting no change", "least_change_taken_as_resolved": "57%"}, "Tauc gap": {"bar": "missed, with an error in a change of 23%, against a bar of 9% and 39% for predicting no change", "least_change_taken_as_resolved": "26%"}, "mean bond length": {"bar": "missed, with an error in a change of 2.7% among films, against a bar of 2% and 22% for predicting no change", "least_change_taken_as_resolved": "4%"}, "mean coordination number": {"bar": "missed, with an error in a change of 13% (15% among films), against a bar of 10% and 69% for predicting no change", "least_change_taken_as_resolved": "17%"}}}, "known_limit": "In the comparison with measurements, five of nine films with much La or Zr had a calculated κ of 1.6 to 1.8 times the measured one, though two of LaLuO₃ had a third too little. So a rise in κ that comes from adding either may not be real.", "atoms_in_the_cell": {"Al": 4, "Hf": 7, "O": 64, "Zr": 22}, "density_g_per_cm3": 6.271, "youngs_modulus_gpa": 160.804, "mean_coordination": 6.485, "mean_bond_length_angstrom": 2.117, "formation_energy_ev_per_atom": -3.629, "bulk_modulus_gpa": 137.384, "shear_modulus_gpa": 61.615, "failures": [], "structure_from_the_learned_potential": {"cubic_cell_side_angstrom": 10.523, "positions_angstrom": {"Al": [[9.45, 7.462, 8.157], [4.19, 4.671, 1.913], [3.36, 10.0, 0.339], [3.654, 8.119, 8.105]], "Hf": [[8.548, 9.296, 0.443], [9.496, 5.364, 5.136], [5.231, 9.345, 2.774], [2.441, 4.393, 4.569], [8.832, 2.265, 6.431], [1.284, 7.324, 9.625], [9.234, 9.58, 5.969]], "O": [[0.726, 3.699, 1.673], [0.644, 9.717, 4.988], [5.925, 2.274, 2.46], [1.117, 5.763, 5.38], [5.889, 7.767, 6.154], [2.594, 8.952, 9.357], [1.113, 2.533, 7.462], [8.554, 3.371, 4.624], [9.683, 0.195, 9.903], [6.944, 8.837, 1.818], [3.332, 5.819, 3.286], [0.44, 2.413, 9.976], [7.619, 9.305, 4.652], [5.565, 3.267, 4.565], [4.135, 3.045, 8.33], [3.934, 5.144, 5.728], [5.885, 7.453, 3.432], [2.183, 0.851, 3.739], [9.013, 2.571, 8.51], [1.945, 9.37, 1.379], [9.488, 7.465, 5.029], [2.784, 6.477, 8.512], [2.09, 4.307, 9.716], [1.17, 7.852, 3.391], [4.893, 7.298, 9.188], [5.226, 1.322, 6.694], [10.061, 5.077, 3.269], [3.227, 2.607, 5.406], [7.63, 5.762, 4.342], [4.217, 0.48, 1.854], [4.84, 9.487, 7.662], [0.195, 6.11, 8.474], [1.072, 6.532, 0.917], [4.841, 0.277, 9.95], [3.859, 6.016, 0.755], [7.079, 3.253, 6.962], [3.641, 8.421, 3.723], [8.194, 6.522, 1.605], [8.192, 6.164, 8.017], [6.996, 2.83, 10.041], [5.85, 5.148, 2.191], [9.279, 4.442, 10.092], [8.148, 8.642, 7.455], [0.837, 3.188, 4.733], [10.185, 0.581, 7.023], [7.557, 0.633, 0.697], [0.165, 8.334, 7.147], [5.17, 0.075, 4.383], [2.475, 0.99, 10.07], [2.307, 0.317, 7.269], [9.475, 8.976, 2.242], [7.75, 0.562, 6.451], [9.911, 8.122, 9.784], [4.338, 8.492, 1.125], [8.516, 3.326, 1.904], [6.322, 5.417, 10.056], [10.335, 1.139, 1.92], [3.141, 7.859, 6.315], [5.636, 5.186, 7.735], [7.207, 8.102, 9.946], [9.617, 4.262, 6.82], [4.251, 3.441, 0.47], [3.178, 3.388, 2.743], [9.848, 1.207, 4.693]], "Zr": [[2.158, 2.866, 0.564], [2.656, 7.45, 2.109], [4.2, 1.774, 3.674], [6.557, 7.331, 8.067], [6.999, 3.947, 3.298], [6.105, 10.031, 6.099], [1.273, 7.795, 5.485], [5.078, 3.493, 6.542], [9.861, 5.376, 1.306], [10.066, 2.708, 3.204], [0.273, 4.029, 8.537], [0.749, 0.794, 8.739], [4.518, 6.964, 4.942], [8.936, 2.079, 0.105], [5.743, 1.7, 0.574], [0.68, 9.982, 2.855], [7.522, 4.3, 8.691], [4.131, 5.116, 9.325], [1.346, 1.277, 5.613], [6.056, 6.961, 0.763], [7.996, 7.668, 3.444], [3.995, 0.905, 8.194]]}}, "structure_relaxed_by_dft": {"cubic_cell_side_angstrom": 10.513, "positions_angstrom": {"Al": [[9.432, 7.463, 8.147], [4.177, 4.664, 1.918], [3.365, 9.998, 0.345], [3.634, 8.109, 8.087]], "Hf": [[8.527, 9.292, 0.442], [9.489, 5.356, 5.14], [5.228, 9.339, 2.762], [2.437, 4.385, 4.57], [8.83, 2.262, 6.432], [1.266, 7.353, 9.601], [9.231, 9.577, 5.97]], "O": [[0.723, 3.699, 1.672], [0.638, 9.709, 4.984], [5.932, 2.242, 2.47], [1.113, 5.75, 5.385], [5.887, 7.751, 6.143], [2.591, 8.965, 9.337], [1.094, 2.535, 7.443], [8.553, 3.374, 4.627], [9.671, 0.187, 9.89], [6.953, 8.834, 1.823], [3.319, 5.804, 3.283], [0.44, 2.409, 9.972], [7.617, 9.298, 4.652], [5.543, 3.277, 4.555], [4.13, 3.025, 8.331], [3.927, 5.139, 5.731], [5.881, 7.431, 3.386], [2.184, 0.844, 3.734], [9.008, 2.556, 8.499], [1.949, 9.358, 1.368], [9.493, 7.46, 5.035], [2.757, 6.475, 8.501], [2.092, 4.3, 9.703], [1.18, 7.844, 3.388], [4.857, 7.284, 9.167], [5.219, 1.313, 6.677], [10.044, 5.079, 3.265], [3.213, 2.603, 5.406], [7.627, 5.76, 4.336], [4.209, 0.481, 1.849], [4.836, 9.467, 7.659], [0.19, 6.114, 8.466], [1.079, 6.543, 0.902], [4.846, 0.27, 9.946], [3.862, 6.011, 0.765], [7.072, 3.239, 6.948], [3.656, 8.411, 3.715], [8.189, 6.515, 1.6], [8.183, 6.172, 8.014], [6.991, 2.843, 10.032], [5.844, 5.115, 2.181], [9.272, 4.438, 10.082], [8.137, 8.641, 7.448], [0.828, 3.19, 4.73], [10.181, 0.574, 7.021], [7.542, 0.633, 0.687], [0.179, 8.334, 7.16], [5.18, 0.069, 4.37], [2.477, 0.99, 10.073], [2.306, 0.315, 7.264], [9.47, 8.967, 2.238], [7.752, 0.566, 6.449], [9.875, 8.108, 9.785], [4.336, 8.491, 1.112], [8.509, 3.313, 1.901], [6.334, 5.445, 10.022], [10.342, 1.132, 1.921], [3.14, 7.853, 6.301], [5.632, 5.178, 7.725], [7.179, 8.112, 9.945], [9.575, 4.273, 6.841], [4.247, 3.442, 0.475], [3.171, 3.378, 2.742], [9.832, 1.207, 4.698]], "Zr": [[2.161, 2.851, 0.566], [2.664, 7.442, 2.094], [4.194, 1.759, 3.677], [6.537, 7.322, 8.081], [6.993, 3.93, 3.304], [6.112, 10.027, 6.096], [1.267, 7.786, 5.475], [5.069, 3.484, 6.545], [9.868, 5.381, 1.3], [10.056, 2.706, 3.198], [0.277, 4.035, 8.535], [0.747, 0.789, 8.737], [4.531, 6.95, 4.934], [8.924, 2.078, 0.097], [5.738, 1.709, 0.573], [0.681, 9.968, 2.853], [7.522, 4.296, 8.668], [4.112, 5.118, 9.311], [1.346, 1.276, 5.615], [6.058, 6.942, 0.793], [7.997, 7.667, 3.441], [3.999, 0.886, 8.188]]}}, "run_times": ["melt and quench on the learned potential PET-MAD-S 1.6 (with VASP's single points, to correct its pressure), 6 runs (97 to 102 atoms): 3,889 to 7,579 s each on 4 vCPUs (AMD EPYC, Intel Xeon).", "r²SCAN+rVV10 relaxation in VASP, 6 runs (97 to 102 atoms): 252 to 654 s each on 16 vCPUs (AMD EPYC, Intel Xeon).", "r²SCAN response to a field in VASP, 4 runs (97 to 102 atoms): 1,072 to 1,877 s each on 16 vCPUs (AMD EPYC, Intel Xeon).", "r²SCAN+rVV10 force constants in VASP, 4 runs (97 to 102 atoms): 568 to 700 s each on 16 vCPUs (AMD EPYC, Intel Xeon).", "r²SCAN+rVV10 elastic constants in VASP, 6 runs (97 to 102 atoms): 718 to 1,230 s each on 16 vCPUs (AMD EPYC, Intel Xeon).", "HSE06 levels in VASP, 4 runs (97 to 102 atoms): 240 to 299 s each on 16 vCPUs (AMD EPYC).", "r²SCAN optical spectrum in VASP, 4 runs (97 to 102 atoms): 799 to 1,360 s each on 16 vCPUs (AMD EPYC)."]}